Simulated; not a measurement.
{"formula": "LiB6C", "space_group": "Amm2", "property": "Bader charges", "method": {"name": "r²SCAN, with Bader's analysis of the density", "program": "our DFT code", "known_error": "In our tests on over 100 crystals, our DFT code's and VASP's mean charges of an element differed by 0.01 e in the median, and by about 0.3 e at most, in perchlorates, where our DFT code's match a calculation with all the electrons."}, "notes": ["Sites are numbered by element in the order of the structure's list, and are given only where an element's atoms differ by 0.05 e or more.", "A Bader charge is not an oxidation state: in a salt it's usually smaller, and in an alloy it also counts how the atoms share the space.", "Our own script averages the atoms' charges, and gives any maximum of the density on a bond between two like atoms of a non-metal or metalloid to those atoms.", "The remaining notes are on the crystal's structure and ground state.", "The gap in r²SCAN is typically 20 to 30% too narrow, by our tests."], "values": {"mean_charges_e": {"Li": 0.87, "B": 0.09, "C": -1.39}, "charges_of_unlike_sites_e": {"B1": 0.49, "B2": 0.59, "B3": 0.02, "B4": 0.02, "B5": -0.3}, "mean_basin_volumes_Å3": {"Li": 3.0, "B": 7.4, "C": 12.2}}, "structure": {"cell": {"a": 4.693, "b": 8.987, "c": 5.635}, "sites": [["Li", "4d", 0, 0.206, 0], ["B", "4c", 0.3171, 0, 0.0634], ["B", "4c", 0.3166, 0, 0.578], ["B", "4e", 0.5, 0.1694, 0.158], ["B", "4e", 0.5, 0.169, 0.4829], ["B", "8f", 0.1937, 0.0978, 0.3214], ["C", "4c", 0.146, 0, 0.8194]], "relaxed_in": "r²SCAN", "starting_structure": "a calculated one from the Materials Project"}, "ground_state": {"method": "r²SCAN", "program": "our DFT code", "energy_above_hull_meV_per_atom": 0, "magnetic_order": "none"}, "run_times": {"this_property": ["Our DFT code, r²SCAN single point with Bader charges (16 atoms, 360 k-points): 26 s on 4 vCPUs (AMD EPYC)."]}}